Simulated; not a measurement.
{"formula": "YAgTe2", "space_group": "P3m1", "property": "surface energy and band edges", "of": {"face": "(1 0 -1 2)", "terminations": ["AgTe, with Y at 0.39 Å beneath it as cut", "Te, with Y at 0.30 Å beneath it as cut"]}, "method": {"name": "r²SCAN+rVV10 on a slab, with HSE06 for the band edges that are marked so", "program": "dft", "known_error": "In our tests on ten faces, ionisation energies were on average 0.4 eV off in HSE06 and 0.8 in r²SCAN, and up to 1.1 and 1.7 too low (MgO), and seven faces' affinities 0.3 and 0.4 eV off on average, and up to 0.9 and 1.2; the surface energy is untested."}, "notes": ["The cut breaks 4.2 Ag–Te (2.74 to 2.81 Å) and 4.2 Y–Te (3.04 to 3.14 Å) bonds per nm², for the two new faces together.", "The slab's two sides differ, so its energy and stress are their means, and any pair of numbers is in the order of the terminations.", "The slab is bare and stoichiometric. A learned potential (PET-OMat) chose its cut and starting positions, from which r²SCAN+rVV10 relaxed it, with its middle held. A reconstruction may have been missed.", "The remaining notes are on the crystal's structure and ground state.", "r²SCAN+rVV10 puts Cu's and Ag's filled d levels too high, so such a compound's gap is typically 0.6 to 1.1 eV too narrow, and can close.", "With spin–orbit coupling a gap in r²SCAN+rVV10 is usually too narrow, so it needn't be nearer the real one than the gap without."], "caution": "Some of these results are doubtful; see the notes after them.", "structure": {"cell": {"a": 4.459, "c": 7.276}, "sites": [["Ag", "1a", 0, 0, 0], ["Y", "1b", "1/3", "2/3", 0.4011], ["Te", "1a", 0, 0, 0.6241], ["Te", "1c", "2/3", "1/3", 0.1536]], "relaxed_in": "r²SCAN+rVV10", "starting_structure": "a calculated one from the Alexandria database", "slab": {"atoms": 32, "thickness_A": 21.2, "surface_cell": {"a": 4.46, "b": 10.61, "gamma": 90.0}}}, "values": {"mean_surface_energy_J_per_m2": 0.42, "ionisation_energy_eV": [5.19, 5.14], "electron_affinity_eV": [3.88, 3.83], "ionisation_energy_hse06_eV": [5.41, 5.35], "electron_affinity_hse06_eV": [3.69, 3.63], "mean_tensile_surface_stress_averaged_over_directions_N_per_m": 0.6, "outer_atoms_move_out_from_slab_middle_A": [{"Te": 0.14, "Ag": -0.56}, {"Te": -0.01}]}, "ground_state": {"method": "r²SCAN+rVV10", "program": "dft", "energy_above_hull_meV_per_atom": 31, "magnetic_order": "none"}, "notes_on_the_results": {"notes": ["Relaxing moves Ag atoms by up to 1.5 Å, so the values are of a face that has rearranged, and may no longer end as it was cut.", "The values leave out spin–orbit coupling, which takes the crystal's gap from 1.31 to 1.07 eV, and can move both band edges.", "The remaining notes are on the crystal's structure and ground state.", "Another structure of this formula, one from the Materials Project in space group P-42_1m, lies 29 meV per atom below the crystal."]}, "run_times": {"this_property": ["The learned potential PET-OMat, first guess at the structure, which DFT may not use (4 atoms): 8 s on 4 vCPUs (AMD EPYC).", "The learned potential PET-OMat, screening and relaxations of candidate slabs, 5 runs (at most 128 atoms): from 33 s (1 face) to 3.0 min (12 faces) on 16 vCPUs, summing to 6.3 min.", "r²SCAN+rVV10 single point, 11 runs: from 14 s (32 atoms, 10 k-points, cell with vacuum) to 2.5 min (24 atoms, 104 k-points, cell with vacuum) on 16 vCPUs, summing to 7.6 min.", "r²SCAN+rVV10 single point, 8 runs: from 7 s (4 atoms, 100 k-points) to 67 s (4 atoms, 1,768 k-points) on 4 vCPUs, summing to 3.3 min.", "r²SCAN+rVV10 relaxation in a fixed cell, 2 runs (8 k-points, cell with vacuum, 6 steps): 34 s (24 atoms) and 35 s (32 atoms) on 16 vCPUs.", "r²SCAN+rVV10 single point with band energies (32 atoms, 10 k-points, bands at 21 k-points, cell with vacuum): 46 s on 16 vCPUs (AMD EPYC).", "r²SCAN+rVV10 single point with band energies, 2 runs (4 atoms, bands at 1 k-point): 4 s (75 k-points) and 5 s (144 k-points) on 4 vCPUs (AMD EPYC).", "HSE06 single point with band energies (4 atoms, 144 k-points, bands at 1 k-point): 22 s on 16 vCPUs (AMD EPYC).", "HSE06 single point (24 atoms, 6 k-points, cell with vacuum): 48 s on 16 vCPUs (AMD EPYC).", "Together these used 4.8 vCPU-hours.", "These runs were for 5 cuts of its faces together."]}}